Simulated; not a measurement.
{"formula": "MnPt", "space_group": "P4/mmm", "property": "dilute substitutional solute", "of": {"solute": "Si"}, "method": {"name": "r²SCAN supercell, relaxed in a fixed cell and corrected for its strain", "program": "dft", "known_error": "In pure non-magnetic metals, plain r²SCAN missed 22 measured heats of solution by 0.13 eV on average and up to 0.5, 32 changes of volume by 0.6 Å³ and up to 3.8, with transition metals' the worst, and 18 bindings with a vacancy by 0.07 eV and up to 0.2, and all three heats at saturation were 0.3 to 0.7 eV too high; no compound was checked; no magnet was checked in this functional."}, "notes": ["One atom of Si took the place of one of Mn or Pt in an antiferromagnetic supercell of 48 atoms that repeats every 9.3 Å, and the atoms were relaxed in the fixed cell. Each of two unlike sites was calculated.", "No site between the atoms was calculated. Each relaxation kept its starting symmetry, so a lower form with less would have been missed. Zero-point motion and the entropy of vibrations are left out.", "The values leave out spin–orbit coupling.", "The remaining notes are on the crystal's structure and ground state.", "r²SCAN can give a metal moments that are too large, or that the real one lacks, and can choose the wrong order.", "r²SCAN's large moments on Mn made several metals' volumes over 5% too large in our tests."], "values": {"replaces": "Mn", "heat_of_solution_from_its_element_eV": -0.16, "chemical_potential_of_the_replaced_atom_for_that_heat_from_its_element_eV": -1.23, "heat_of_solution_at_saturation_eV": 0.95, "change_of_volume_Å3_per_solute_atom": -0.6}, "structure": {"cell": {"a": 2.834, "c": 3.659}, "sites": [["Mn", "1a", 0, 0, 0], ["Pt", "1d", 0.5, 0.5, 0.5]], "relaxed_in": "r²SCAN", "starting_structure": "a measured one from the Crystallography Open Database"}, "ground_state": {"method": "r²SCAN", "program": "dft", "energy_above_hull_meV_per_atom": 0, "magnetic_order": "antiferromagnetic"}, "notes_on_the_results": {"notes": ["Its heat of solution on Mn is −0.16 eV, counted from Si (space group Fd-3m), so dissolving it gives off heat. That is for the growth of the host that favours the solute most, with a chemical potential, counted from the element at 0 K, of −1.23 eV for Mn, in equilibrium with solid Mn₃Pt₅ (structure by analogy). It would be 1.34 eV on Pt, in the growth that favours each. At saturation the heat on Mn is 0.95 eV, with chemical potentials, counted from the elements at 0 K, of −0.48 eV for Si and −0.61 eV for Mn, in equilibrium with solid Pt₂Si from the Materials Project and solid MnPtSi (structure by analogy). The higher that is, the less dissolves.", "Relaxing moves the nearest atoms: 8 Pt by 0.07 Å inwards on average; 4 Mn by 0.07 Å outwards on average. By the cell's stress and the host's bulk modulus, each atom of Si would shrink the crystal by 0.6 Å³, or 4% of a mean atom's volume. The Si has next to no moment."]}, "run_times": {"this_property": ["Choice of a supercell: 3 s on 16 vCPUs (Intel Xeon).", "r²SCAN single point, 3 runs (4 atoms, 2,592 k-points, spin-polarised): 36 to 39 s each on 4 vCPUs (AMD EPYC), summing to 1.9 min.", "r²SCAN single point, 2 runs (48 atoms, 216 k-points, spin-polarised): 4.9 to 5.0 min each on 16 vCPUs (AMD EPYC).", "r²SCAN relaxation in a fixed cell, 4 runs (48 atoms, 3×3×3 k-mesh, spin-polarised): from 56 s (3 steps) to 99 s (5 steps) on 16 vCPUs (AMD EPYC), summing to 5.1 min.", "Together these used 4.2 vCPU-hours.", "Its runs, timed or not, include those on the perfect crystal, but not any shared ones behind its elements' energies and its competing phases."]}}